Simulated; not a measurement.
{"formula": "Rb2PbHgF6", "space_group": "Fm-3m", "property": "effective masses", "method": {"name": "r²SCAN without spin–orbit coupling or phonons, as the bare bands' conductivity masses, averaged over each edge's carriers at 300 K", "program": "The DFT code and BoltzTraP2 26.3.1", "known_error": "In our tests against HSE06 with spin–orbit coupling, r²SCAN's mean masses were 8% off for the electrons of 12 semiconductors and 13% off for the holes of nine, which were mostly too light."}, "notes": ["The distance to the next band is the least at one k-point, among the states within 0.1 eV of the edge.", "Spin–orbit coupling on its heavy atoms can change the masses markedly.", "The remaining notes are on the crystal's structure and ground state.", "Without spin–orbit coupling, the gap in r²SCAN of a halide of Tl or Pb is typically about 10% too narrow.", "With spin–orbit coupling a gap in r²SCAN is usually too narrow, so it needn't be nearer the real one than the gap without."], "values": {"electron_mass_mₑ": 0.59, "electron_density_of_states_mass_mₑ": 1.5, "effective_density_of_conduction_states_at_300_K_per_cm3": 4.4e+19, "conduction_bottom_at": "L", "distance_to_the_next_conduction_band_eV": 3.12, "hole_mass_mₑ": 0.75, "hole_density_of_states_mass_mₑ": 2.2, "effective_density_of_valence_states_at_300_K_per_cm3": 8.3e+19, "valence_top_at": "X", "distance_to_the_next_valence_band_eV": 1.49}, "structure": {"cell": {"a": 9.326}, "sites": [["Rb", "8c", 0.25, 0.25, 0.25], ["Pb", "4a", 0, 0, 0], ["Hg", "4b", 0.5, 0.5, 0.5], ["F", "24e", 0.2552, 0, 0]], "relaxed_in": "r²SCAN", "starting_structure": "a calculated one from the Alexandria database"}, "ground_state": {"method": "r²SCAN", "program": "dft", "energy_above_hull_meV_per_atom": 35, "magnetic_order": "none"}, "run_times": {"this_property": ["r²SCAN single point with band energies, 3 runs (10 atoms, 4×4×4 k-mesh): from 5 s (bands at 20 k-points) to 12 s (bands at 72 k-points) on 4 vCPUs, summing to 25 s.", "r²SCAN single point with band energies, 3 runs (10 atoms, 4×4×4 k-mesh): from 5 s (bands at 204 k-points) to 11 s (bands at 320 k-points) on 16 vCPUs, summing to 26 s.", "BoltzTraP2, band interpolation and Boltzmann transport (10 atoms, 2 bands, 365 irreducible k-points): 13 s on 4 vCPUs (Intel Xeon).", "Together these used 9.5 vCPU-minutes."]}}